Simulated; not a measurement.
{"material": "amorphous Ti₀.₉Ta₀.₁O₂.₀₅ on InAlAs₂", "family": "amorphous insulators on silicon, germanium and other cubic channels", "design": {"channel": "InAlAs2", "host": "Ti", "guest": "Ta", "share": 0.1, "nitrogen": 0}, "what": "one cell of amorphous Ti₀.₉Ta₀.₁O₂.₀₅", "formula": "Ta4Ti31O72", "method": "Quenched from the melt with the learned potential PET-MAD, which also gave the vibrations, and relaxed with its cell in r²SCAN (our DFT code). The gap with vibrations is from one snapshot, so its difference from the gap at rest is noisy. A gap is at Γ. It passes over one filled level for every 20 anions, and up to as many empty ones that are spread over fewer than ten atoms. Our DFT code is version 0.2.0, and VASP is version 6.6.1, in our patched build r10. PET-MAD gives forces in two ways, as the gradient of its energy and by a quicker direct prediction, which needn't agree with it. This cell was quenched with the gradient, and the glasses in the method's own check against measurements with the direct forces. The optical permittivity is from r²SCAN in VASP.", "check_against_measurements": {"summary": "This method failed its check, against internal photoemission from one group on 12 channels and photoemission from seven groups on silicon. Between channels, a change in the insulator's conduction edge over the channel's valence edge was 0.68 eV off (root mean square), where 0.5 was allowed and predicting no change gives 0.70. A change of insulator was 0.69 eV off for electrons, against 0.64, and 0.87 for holes, against 0.92. Without silica, both were about twice as far off as predicting no change. Against internal photoemission, the conduction edges of insulators other than silica lay 0.5 eV too low on silicon, on average, and 0.5 eV too high on germanium. Barriers for holes were 0.7 eV too high on average, and Al₂O₃'s and HfO₂'s on silicon 0.9 to 2.3 eV too high. Nine of the alloy channels weren't compared, SiGe among them. The channel's gap, which the barrier for electrons subtracts, is unchecked, as are the density, the permittivity and the bonds.", "properties": {}}, "caveats": ["By our own rule, a cell is partly crystallised if its cations' strongest Bragg peak is over half a perfect crystal's. Glassy ones have 0.15 to 0.4 of it, and some lie between.", "The hybrid's gaps of these glasses can miss those of real films by about 2 eV either way. Silica's is 9.9 eV against a measured 8.9 (Afanas'ev and Stesmans, 2000)."], "quench_ps": 13.8, "partly_crystallised": false, "density_g_cm3": 3.565, "optical_permittivity_zz": 4.294, "gap_ev": {"r2scan": 3.449, "hse06": 4.647, "dielectric_dependent_pbe0": 5.246, "dielectric_dependent_pbe0_with_vibrations": 4.78}, "cations": {"Ta": {"anions_around": 6.0, "median_bond_angstrom": 1.966}, "Ti": {"anions_around": 5.032, "median_bond_angstrom": 1.881}}, "largest_force_left_ev_angstrom": 0.034, "structure_from_learned_potential": {"lattice_angstrom": [[11.601, 0.0, 0.0], [0.0, 11.601, 0.0], [0.0, 0.0, 11.601]], "sites_fractional": [["Ti", 0.5315, 0.1927, 0.6562], ["Ta", 0.9187, 0.2056, 0.0235], ["Ti", 0.8829, 0.7584, 0.758], ["O", 0.1293, 0.0209, 0.3897], ["Ti", 0.2498, 0.0215, 0.4997], ["O", 0.1687, 0.665, 0.5659], ["Ti", 0.7795, 0.343, 0.7737], ["O", 0.906, 0.3232, 0.6841], ["O", 0.4193, 0.2986, 0.6235], ["O", 0.1219, 0.98, 0.1451], ["O", 0.9637, 0.0865, 0.7388], ["Ti", 0.818, 0.7114, 0.2778], ["O", 0.7584, 0.4916, 0.5335], ["O", 0.9295, 0.6881, 0.6075], ["O", 0.7042, 0.0302, 0.3212], ["O", 0.2803, 0.2611, 0.0714], ["O", 0.1661, 0.9948, 0.809], ["O", 0.318, 0.1034, 0.6312], ["Ta", 0.4219, 0.5005, 0.2854], ["Ti", 0.23, 0.253, 0.9098], ["Ta", 0.4256, 0.253, 0.158], ["Ti", 0.7014, 0.4233, 0.4005], ["O", 0.7695, 0.9029, 0.0853], ["O", 0.6037, 0.9467, 0.9606], ["Ti", 0.6194, 0.1457, 0.3849], ["O", 0.7793, 0.4712, 0.2768], ["O", 0.4799, 0.6281, 0.2034], ["Ti", 0.1857, 0.1279, 0.1374], ["Ti", 0.3173, 0.0208, 0.7736], ["O", 0.1401, 0.1786, 0.5389], ["O", 0.4936, 0.0933, 0.7745], ["O", 0.7042, 0.1209, 0.8881], ["O", 0.1514, 0.2519, 0.7498], ["O", 0.5143, 0.1886, 0.0394], ["O", 0.5014, 0.1836, 0.2895], ["O", 0.7011, 0.7145, 0.1822], ["Ti", 0.2363, 0.5331, 0.5167], ["O", 0.4812, 0.7582, 0.0152], ["Ti", 0.6552, 0.6305, 0.8301], ["Ti", 0.6202, 0.811, 0.0788], ["O", 0.0878, 0.6598, 0.0685], ["O", 0.3624, 0.5591, 0.4337], ["O", 0.9268, 0.146, 0.5153], ["O", 0.9356, 0.6522, 0.8526], ["Ti", 0.379, 0.7386, 0.8651], ["Ti", 0.0834, 0.7907, 0.5776], ["O", 0.5533, 0.4601, 0.3766], ["O", 0.5436, 0.9057, 0.19], ["O", 0.9463, 0.0607, 0.285], ["O", 0.014, 0.8466, 0.7173], ["Ti", 0.5586, 0.0901, 0.9217], ["O", 0.249, 0.4552, 0.6686], ["O", 0.8321, 0.8918, 0.833], ["O", 0.2224, 0.3658, 0.4798], ["O", 0.897, 0.5027, 0.0447], ["O", 0.3648, 0.9794, 0.4015], ["O", 0.3373, 0.0777, 0.1717], ["O", 0.6564, 0.2707, 0.7052], ["O", 0.8554, 0.2965, 0.9118], ["O", 0.1109, 0.7814, 0.24], ["Ti", 0.4029, 0.9472, 0.2458], ["O", 0.8851, 0.857, 0.2622], ["O", 0.2718, 0.5896, 0.2088], ["Ti", 0.0398, 0.9103, 0.3073], ["Ti", 0.1157, 0.6152, 0.2405], ["Ti", 0.8107, 0.0033, 0.2154], ["O", 0.3393, 0.5866, 0.9744], ["O", 0.2675, 0.795, 0.9921], ["O", 0.7239, 0.4834, 0.8088], ["O", 0.7323, 0.705, 0.7002], ["O", 0.711, 0.2682, 0.4031], ["O", 0.9434, 0.6142, 0.2548], ["Ti", 0.0186, 0.9641, 0.8347], ["Ti", 0.9128, 0.4524, 0.1899], ["Ti", 0.0108, 0.5731, 0.9647], ["O", 0.3154, 0.1251, 0.8967], ["O", 0.7972, 0.1154, 0.1], ["O", 0.2029, 0.9002, 0.5788], ["O", 0.087, 0.1989, 0.0091], ["O", 0.3245, 0.3632, 0.8624], ["O", 0.0403, 0.8591, 0.9578], ["O", 0.5054, 0.6537, 0.8068], ["O", 0.4911, 0.3979, 0.1607], ["O", 0.2732, 0.6601, 0.7817], ["O", 0.0808, 0.452, 0.1936], ["Ti", 0.7887, 0.6411, 0.5599], ["Ti", 0.7756, 0.9863, 0.9491], ["Ta", 0.2561, 0.2918, 0.6231], ["Ti", 0.2662, 0.517, 0.8511], ["O", 0.9295, 0.0501, 0.9516], ["O", 0.7597, 0.7082, 0.4251], ["O", 0.121, 0.4805, 0.901], ["O", 0.5686, 0.1133, 0.5283], ["O", 0.137, 0.5354, 0.3816], ["O", 0.3282, 0.8227, 0.2012], ["Ti", 0.1499, 0.3722, 0.3194], ["Ti", 0.0003, 0.1987, 0.6494], ["O", 0.692, 0.7123, 0.9489], ["O", 0.9144, 0.2973, 0.1569], ["Ti", 0.3667, 0.6894, 0.109], ["O", 0.015, 0.3192, 0.383], ["Ti", 0.0242, 0.1603, 0.3988], ["Ti", 0.1383, 0.8274, 0.0683], ["O", 0.3151, 0.365, 0.2765], ["O", 0.0202, 0.8339, 0.443], ["O", 0.3831, 0.883, 0.7971], ["O", 0.1462, 0.208, 0.2607]]}, "structure_after_r2scan": {"lattice_angstrom": [[11.779, 0.404, 0.047], [0.404, 11.449, -0.232], [0.047, -0.232, 11.621]], "sites_fractional": [["Ti", 0.5334, 0.1911, 0.6572], ["Ta", 0.9154, 0.2071, 0.0281], ["Ti", 0.891, 0.7483, 0.7585], ["O", 0.1237, 0.0174, 0.387], ["Ti", 0.2412, 0.022, 0.4995], ["O", 0.1679, 0.6615, 0.5767], ["Ti", 0.7712, 0.3356, 0.7815], ["O", 0.8968, 0.322, 0.6921], ["O", 0.4128, 0.2863, 0.6175], ["O", 0.1261, 0.9866, 0.1288], ["O", 0.9682, 0.0829, 0.7321], ["Ti", 0.8163, 0.7158, 0.2807], ["O", 0.7594, 0.4961, 0.5254], ["O", 0.9311, 0.6812, 0.6042], ["O", 0.7021, 0.0284, 0.3178], ["O", 0.2717, 0.2714, 0.0696], ["O", 0.1654, 0.9844, 0.8074], ["O", 0.3045, 0.0979, 0.6359], ["Ta", 0.4216, 0.4995, 0.286], ["Ti", 0.2225, 0.2729, 0.9134], ["Ta", 0.4154, 0.2514, 0.1593], ["Ti", 0.7053, 0.4294, 0.3906], ["O", 0.7685, 0.9058, 0.0848], ["O", 0.6072, 0.944, 0.9571], ["Ti", 0.6187, 0.1534, 0.3802], ["O", 0.7835, 0.4901, 0.2755], ["O", 0.4813, 0.6261, 0.2129], ["Ti", 0.1833, 0.1302, 0.1264], ["Ti", 0.3114, 0.0212, 0.7785], ["O", 0.1381, 0.1786, 0.5345], ["O", 0.4879, 0.0934, 0.7701], ["O", 0.6987, 0.1189, 0.8867], ["O", 0.1428, 0.2586, 0.7466], ["O", 0.5014, 0.1847, 0.0329], ["O", 0.4975, 0.1799, 0.2859], ["O", 0.7029, 0.7217, 0.1823], ["Ti", 0.2379, 0.5266, 0.5196], ["O", 0.4836, 0.7552, 0.0207], ["Ti", 0.6578, 0.6354, 0.8251], ["Ti", 0.6241, 0.8149, 0.076], ["O", 0.0899, 0.6554, 0.067], ["O", 0.3606, 0.553, 0.4391], ["O", 0.9298, 0.1551, 0.5132], ["O", 0.9493, 0.639, 0.8493], ["Ti", 0.3812, 0.7375, 0.8706], ["Ti", 0.0848, 0.7939, 0.5776], ["O", 0.5566, 0.4636, 0.3731], ["O", 0.5406, 0.9128, 0.1881], ["O", 0.9432, 0.062, 0.2856], ["O", 0.016, 0.8376, 0.7191], ["Ti", 0.5559, 0.0868, 0.9142], ["O", 0.2482, 0.4533, 0.6701], ["O", 0.8335, 0.8868, 0.8337], ["O", 0.2203, 0.3605, 0.4804], ["O", 0.9097, 0.502, 0.045], ["O", 0.361, 0.9915, 0.4027], ["O", 0.3356, 0.0827, 0.1654], ["O", 0.6488, 0.272, 0.7111], ["O", 0.8429, 0.2961, 0.9215], ["O", 0.1115, 0.7851, 0.2374], ["Ti", 0.4016, 0.9557, 0.2472], ["O", 0.8838, 0.8565, 0.26], ["O", 0.2761, 0.5909, 0.2074], ["Ti", 0.0307, 0.9068, 0.3173], ["Ti", 0.1213, 0.6128, 0.2389], ["Ti", 0.8116, 0.0064, 0.2135], ["O", 0.354, 0.5777, 0.9755], ["O", 0.2681, 0.789, 0.0002], ["O", 0.722, 0.4834, 0.8116], ["O", 0.7394, 0.7046, 0.703], ["O", 0.7133, 0.2709, 0.3861], ["O", 0.9493, 0.6202, 0.2572], ["Ti", 0.0213, 0.9615, 0.8332], ["Ti", 0.9194, 0.4584, 0.1923], ["Ti", 0.0217, 0.5627, 0.9655], ["O", 0.2966, 0.1266, 0.8988], ["O", 0.7978, 0.1206, 0.1026], ["O", 0.1989, 0.8961, 0.5705], ["O", 0.0801, 0.2041, 0.0071], ["O", 0.3323, 0.3503, 0.851], ["O", 0.0406, 0.8527, 0.9518], ["O", 0.5087, 0.654, 0.8038], ["O", 0.4871, 0.3916, 0.1611], ["O", 0.2777, 0.657, 0.7899], ["O", 0.0869, 0.4496, 0.1937], ["Ti", 0.792, 0.645, 0.5561], ["Ti", 0.7767, 0.9877, 0.9504], ["Ta", 0.2508, 0.2867, 0.6246], ["Ti", 0.2805, 0.513, 0.8556], ["O", 0.9266, 0.0509, 0.9479], ["O", 0.7601, 0.7222, 0.4286], ["O", 0.1425, 0.46, 0.9131], ["O", 0.579, 0.1167, 0.5237], ["O", 0.1419, 0.5389, 0.3803], ["O", 0.3337, 0.8275, 0.2085], ["Ti", 0.1498, 0.3703, 0.3226], ["Ti", 0.0009, 0.1993, 0.6513], ["O", 0.6949, 0.7121, 0.9489], ["O", 0.9138, 0.3003, 0.166], ["Ti", 0.3766, 0.6926, 0.1146], ["O", 0.0148, 0.3295, 0.3846], ["Ti", 0.0218, 0.1661, 0.3944], ["Ti", 0.1339, 0.8268, 0.0661], ["O", 0.3156, 0.3632, 0.2783], ["O", 0.009, 0.8347, 0.4478], ["O", 0.3856, 0.883, 0.8104], ["O", 0.1447, 0.2057, 0.2594]]}, "run_times": ["r²SCAN and HSE06 on the channel's crystal in our DFT code (8 atoms): 322 s on 16 vCPUs (Intel Xeon).", "melt and quench of the insulator on the channel with PET-MAD, 10 runs (234 atoms): 878 to 1,435 s each on 16 vCPUs (AMD EPYC, Intel Xeon).", "r²SCAN relaxation of the stack in our DFT code, 10 runs (234 atoms): 280 to 949 s each on 16 vCPUs (Intel Xeon).", "melt, quench and vibrations of the glass with PET-MAD, on its energy's gradient, 6 runs (107 atoms): 3,656 to 4,447 s each on 4 vCPUs (AMD EPYC).", "r²SCAN relaxation of the glass in our DFT code, 6 runs (107 atoms): 217 to 1,549 s each on 16 vCPUs (AMD EPYC, Intel Xeon).", "levels of the glass in our DFT code, once with HSE06 and twice with dielectric-dependent PBE0, 6 runs (107 atoms): 373 to 1,463 s each on 16 vCPUs (AMD EPYC, Intel Xeon)."]}